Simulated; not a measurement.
{"formula": "Bi2InSe4Cl", "space_group": "C2/m", "property": "band gap under pressure", "method": {"name": "r²SCAN+rVV10, from cells of slightly less and more volume with the shape and atoms relaxed, at 0 K", "program": "dft", "known_error": "In our tests of r²SCAN on nine mostly stiff crystals without moments, the gap's dE/d ln V was on average 1.0 eV from the measured one and its dE/dP 7 meV per GPa, though a soft crystal's error per GPa can be many times that."}, "notes": ["The slopes leave out spin–orbit coupling, which can change them.", "The remaining notes are on the crystal's structure and ground state.", "Without spin–orbit coupling, the gap in r²SCAN+rVV10 of a compound of Pb, Bi or Po can be far wider than the real one, as it is in PbTe and Bi₂Te₃.", "With spin–orbit coupling a gap in r²SCAN+rVV10 is usually too narrow, so it needn't be nearer the real one than the gap without."], "structure": {"cell": {"a": 12.872, "b": 4.047, "c": 8.981, "beta": 116.57}, "sites": [["Bi", "4i", 0.201, 0, 0.728], ["In", "2a", 0, 0, 0], ["Se", "4i", 0.1649, 0, 0.3182], ["Se", "4i", 0.3758, 0, 0.0598], ["Cl", "2d", 0, 0.5, 0.5]], "relaxed_in": "r²SCAN+rVV10", "starting_structure": "a calculated one, made by putting other elements into a structure from the Materials Project or the Crystallography Open Database and relaxing it with the learned potential PET-OMat"}, "values": {"gap_slope_with_pressure_meV_per_GPa": -82.9, "gap_slope_with_log_volume_eV": 2.39, "least_direct_gap_slope_with_log_volume_eV": 1.83, "hydrostatic_bulk_modulus_GPa": 28.8}, "ground_state": {"method": "r²SCAN+rVV10", "program": "dft", "energy_above_hull_meV_per_atom": 3, "band_gap_eV": 1.38, "band_gap_with_spin_orbit_eV": 1.17, "magnetic_order": "none"}, "notes_on_the_results": {"notes": ["With 2% less and more volume (steps of 0.02 in ln V), and the shape and atoms relaxed, the pressure changes by +0.69 and −0.46 GPa, which is a bulk modulus of 28.8 GPa. Each 1% of volume changes a by 0.39%, b by 0.10% and c by 0.92%, and the angles too.", "The r²SCAN+rVV10 gap changes by −45 meV when squeezed and by +50 meV when stretched, so dE/d ln V is 2.39 eV and dE/dP is −82.9 meV per GPa.", "The least direct gap changes by −34 meV when squeezed and by +39 meV when stretched, so its dE/d ln V is 1.83 eV and its dE/dP is −63.5 meV per GPa."]}, "run_times": {"this_property": ["r²SCAN+rVV10 relaxation in a fixed cell, 9 runs (8 atoms, 200 k-points): from 7 s (1 step) to 27 s (5 steps) on 16 vCPUs, summing to 2.4 min.", "r²SCAN+rVV10 single point with band energies, 3 runs (8 atoms, 48 k-points, bands at 66 k-points): 10 to 12 s each on 4 vCPUs (Intel Xeon), summing to 34 s.", "Together these used 40 vCPU-minutes."]}}